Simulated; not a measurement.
{"formula": "AlTi2O5", "space_group": "Cmcm", "property": "effective masses", "method": {"name": "r²SCAN+U without spin–orbit coupling or phonons, as the bare bands' conductivity masses, averaged over each edge's carriers at 300 K", "program": "The DFT code and BoltzTraP2 26.3.1", "known_error": "We have no test on magnets, whose masses depend strongly on the functional and the U."}, "notes": ["A carrier's mass is the harmonic mean over directions.", "The distance to the next band is the least at one k-point, among the states within 0.1 eV of the edge.", "A density-of-states mass is that of one band with both spins which would hold as many carriers.", "The moments are held in their order, which a real crystal may have lost at 300 K. Another order, even of nearly the same energy, can halve or double a heavy mass.", "These masses can depend strongly on the U, and with the same U two codes differed by a quarter in one of our tests. Real carriers in such a crystal may hop as small polarons, which are left out.", "Coordinates of k are in the reciprocal axes of the conventional cell.", "The remaining notes are on the crystal's structure and ground state.", "r²SCAN+U can choose the wrong magnetic order, or give one to a crystal that really has none.", "A U can give moments to a compound with one d electron that really has none, as it does the metal SrVO₃, and VO₂, whose ions really pair."], "caution": "Some of these results are doubtful; see the notes after them.", "values": {"electron_mass_mₑ": 2.3, "electron_masses_by_direction_mₑ": {"along c": 2.0, "along a": 2.0, "along b": 3.3}, "electron_density_of_states_mass_mₑ": 2.1, "effective_density_of_conduction_states_at_300_K_per_cm3": 7.4e+19, "conduction_bottom_at": "zone-boundary point k = (0, 1, 0)", "distance_to_the_next_conduction_band_of_its_spin_eV": 0.0, "distance_to_the_conduction_bottom_of_the_other_spin_eV": 0.34, "hole_mass_mₑ": 1.6, "hole_masses_by_direction_mₑ": {"along c": 0.64, "along b": 3.3, "along a": 13}, "hole_density_of_states_mass_mₑ": 2.1, "effective_density_of_valence_states_at_300_K_per_cm3": 7.8e+19, "valence_top_at": "Γ", "distance_to_the_next_valence_band_of_its_spin_eV": 0.5, "distance_to_the_valence_top_of_the_other_spin_eV": "over 3"}, "structure": {"cell": {"a": 3.714, "b": 9.852, "c": 9.541}, "sites": [["Al", "4c", 0, 0.1889, 0.25], ["Ti", "8f", 0, 0.1312, 0.5737], ["O", "4c", 0, 0.7397, 0.25], ["O", "8f", 0, 0.0558, 0.1165], ["O", "8f", 0, 0.3128, 0.085]], "relaxed_in": "r²SCAN+U (U = 1.4 eV on Ti)", "starting_structure": "a calculated one from the Alexandria database"}, "ground_state": {"method": "r²SCAN+U", "program": "dft", "energy_above_hull_meV_per_atom": 34, "magnetic_order": "ferromagnetic", "kind_of_order_is_decided_in_this_method": false}, "notes_on_the_results": {"notes": ["Holes, whose edge lies at Γ: 0.64 mₑ along c, 3.34 along b and 12.7 along a, with a harmonic mean of 1.55. Their density-of-states mass, that of one band with both spins which would hold as many carriers as all their valleys do, is 2.14 mₑ. At the edge's own wavevector, the next band of its spin lies 0.65 eV lower. Among the states within 0.1 eV of the edge, that vertical distance falls to about 0.50 eV. The other spin's edge lies about 3.49 eV lower.", "The gap of these bands, 0.19 eV, is well under HSE06's, 0.53, but HSE06 can overstate the gaps of such compounds, so either may be the nearer.", "The real crystal may be a metal, without these band edges.", "The remaining notes are on the crystal's structure and ground state.", "The magnetic order is undecided, since the lowest states are too close to rank with confidence."]}, "run_times": {"this_property": ["r²SCAN+U single point with band energies, 6 runs (16 atoms, 240 k-points, spin-polarised): from 11 s (bands at 1 k-point) to 58 s (bands at 320 k-points) on 16 vCPUs, summing to 2.5 min.", "BoltzTraP2, band interpolation and Boltzmann transport (16 atoms, 8 bands, 582 irreducible k-points): 7 s on 4 vCPUs (AMD EPYC).", "Together these used 40 vCPU-minutes."]}}